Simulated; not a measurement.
{"property": "formation energy and charge levels of a defect in a 2D semiconductor or insulator", "host": "monolayer MoSSe (Janus 2H)", "formula": "MoSSe", "defect": "an adatom of Na on the S face", "symbol": "Na_ad", "series": ["Adatoms on the S face, in monolayer MoSSe, with what is put in changing", "Monolayers with Na as an adatom, with the host changing"], "method": "Plane-wave PAW DFT in our DFT code, on a free-standing monolayer that repeats only in its plane, with no symmetry and no vibrations. r²SCAN+rVV10 made 73 rough relaxations in a cell of 48 sites at one k-point, from different sites, remade bonds, random moves and net spins, and from the lowest neutral shapes among 120 relaxations in a learned potential. The search had no starts from the learned potential PET-MAD. In 3,051 other cases its starts gave a neutral form over 0.1 eV (4% of a typical gap) below the other first starts' in 1.0%, and such a form of another defect in 2.4%. That test covered only neutral states. r²SCAN+rVV10 relaxed the lowest few at each charge in the main cell of 108 sites at Γ, and HSE06, which has no dispersion here, relaxed the lowest few of those, and each charge's shape at the next. r²SCAN+rVV10 also tried HSE06's lowest. rev-vdW-DF2 relaxed only r²SCAN+rVV10's lowest, or failing that HSE06's. Each of these three functionals has its own lattice, which is held. Forces were brought under 0.025 eV/Å. The charges from −2 to +2 were tried. The screened hybrid is a single point on HSE06's structure. It is r²SCAN with a share of exact exchange that follows the sheet's calculated screening, from 6% at short range to 100% at long range. Spin–orbit coupling is only in the values that name it, which are single points with any moment along the normal. Each listed charge's lowest state in the main cell was tested by our DFT code's search for lower electronic states. A charged cell is corrected to a lone defect by our own form of the dielectric-slab correction (after Komsa and others, Phys. Rev. X 4, 031044), with r²SCAN+rVV10's static polarisabilities and the far atoms' potentials.", "lab_check_and_known_error": "This kind missed its lab check for levels, sites and ionisation energies, and passed it for the type of doping. The levels were measured by tunnelling in Mo and W dichalcogenides on substrates, while these sheets are free, and are themselves uncertain by 0.1 to 0.35 eV. With spin–orbit shifts added, HSE06's one-electron levels missed 21 measured depths by 0.30 eV on average (14% of the gap, against a mark of 10%), mostly by being shallower, and ordered 87% of clearly different pairs rightly. Its charge transition levels missed 12 by 0.29 eV (15%), the screened hybrid's by 0.27 (14%), and both ordered only 55% rightly. HSE06 had the measured type of doping in 24 of 26 cases, and the site, shape or spin in 10 of 14, some of them measured on thicker crystals, and two hosts' ionisation energies missed by 3% on average. Before doubtful measurements were set aside those were 25 of 29, 10 of 15 and, for three hosts, 6%. No formation energy was checked against a measurement. In r²SCAN+rVV10, and mostly in Mo and W dichalcogenides, a cell about twice as large moved formation energies and levels by 0.02 eV on average (under 1% of the mean energy or gap), though a shallow carrier's can move by 0.2. In that functional VASP repeated 49 formation energies to 0.02 eV on average (0.7% of their mean size), and 99 levels to under 0.01 eV (0.3% of the gap). In 59 cases from across this kind, a search with three times the starts found an HSE06 state that was over 0.1 eV lower (4% of a typical gap) at 10 of 195 charges, by up to 0.85 eV, though at none in a Mo or W dichalcogenide.", "definitions": "A defect counts as named while its guests stay near their sites and no other atom leaves its own by most of a bond. Other defects of the same atoms, such as swaps, weren't searched in full. Charge transition levels are thermodynamic, between the lowest shapes and spins found at each charge, and include the weakly screened energy of charging a sheet in vacuum. Of the band gaps, only the screened hybrid's and G₀W₀'s have that energy too, so a level just beyond another method's edge (a negative depth) can be inside a free sheet's gap. The screened hybrid's depths can be a few tenths of an eV too large, as its gap is mostly wider than G₀W₀'s and lacks spin–orbit coupling. A substrate or a dielectric would narrow the gap, and make donors and acceptors shallower. A carrier spreads over the cell if its mean weight on the outer half of the atoms is over 60% of that on all. A charge that is only such a carrier isn't counted, and a method that doesn't hold a charge has no value for its levels. A defect that is positive at mid-gap acts as a donor, and one that is negative as an acceptor, while a neutral one may still be a deep trap. There two charges are given where a level lies within 0.1 eV, and a neutral defect's spread carrier counts as given up. The screening length is 2π times the in-plane polarisability. One-electron levels are Kohn–Sham eigenvalues above that method's valence band, aligned by the far atoms with no charge correction. They're among the ten bands on either side of the last filled one, less those that spread over the cell. Without spin or spin–orbit coupling each holds two electrons. HSE06's solid reservoirs have r²SCAN+rVV10's cells, which are scaled to its own minimum unless they hold layers, chains or molecules. In a limit that is rich in one of the host's elements, the monolayer sets the other's, and no further compound is considered. A method in which the monolayer is unstable against its elements has no such limits. Heights count from the bent sheet, and nearest atoms are in Å from the defect's middle, with z along the normal. Moments are Hirshfeld's. A small v is a vacancy.", "notes": ["At the charge +2, r²SCAN+rVV10 didn't hold a further hole at the defect.", "At the charge -1, r²SCAN+rVV10 didn't hold a further electron at the defect.", "At the charge -2, r²SCAN+rVV10 didn't hold a further electron at the defect."], "host_values": {"vacuum": "Energies count from the mean of the two faces' vacuum levels. In HSE06 that of the S face, at positive z, lies 0.78 eV above the Se face's.", "lattice_constants_Å": {"HSE06": [3.215], "r²SCAN+rVV10": [3.237], "rev-vdW-DF2": [3.236]}, "bonds_in_HSE06_Å": {"Mo–S": [2.4], "Mo–Se": [2.5]}, "band_gap_eV": {"HSE06": 2.1, "screened hybrid": 2.59, "r²SCAN+rVV10": 1.67, "rev-vdW-DF2": 1.61, "r²SCAN+rVV10 with spin–orbit coupling": 1.6, "G₀W₀ from r²SCAN, on HSE06's structure": 2.33}, "valence_band_from_the_vacuum_eV": {"HSE06": -6.07, "screened hybrid": -6.33, "r²SCAN+rVV10": -5.88, "rev-vdW-DF2": -5.86, "r²SCAN+rVV10 with spin–orbit coupling": -5.82}, "static_screening_length_in_r²SCAN+rVV10_Å": 46.3, "formation_energy_eV_per_formula_unit": {"HSE06": -2.58, "r²SCAN+rVV10": -2.38, "rev-vdW-DF2": -2.23}}, "formation_energy_when_neutral_eV": {"caution": "Some of these results are doubtful; see the notes after them.", "from bcc Na": {"HSE06": -0.41, "r²SCAN+rVV10": -0.68, "rev-vdW-DF2": -0.49}, "notes_on_the_results": {"caution": ["The defect overlaps its images, so this value depends on the cell's size. In r²SCAN+rVV10 it moves by +0.17 eV from Γ to the zone's boundary. In r²SCAN+rVV10 and rev-vdW-DF2 a carrier spreads over the cell, unlike in HSE06."]}}, "energy_released_as_the_free_neutral_atom_joins_the_sheet_eV": {"HSE06": 1.46, "r²SCAN+rVV10": 1.81, "rev-vdW-DF2": 1.5}, "charge_with_the_Fermi_level_at_mid_gap": {"HSE06": "+1", "screened hybrid": "+1", "r²SCAN+rVV10": "+1", "rev-vdW-DF2": "+1"}, "charges_stable_within_the_gap": {"HSE06": [1, 0], "screened hybrid": [1, 0]}, "charge_transition_levels": [{"transition": "(+1/0)", "caution": "Some of these results are doubtful; see the notes after them.", "from_the_vacuum_eV": {"HSE06": -4.41, "screened hybrid": -4.42, "r²SCAN+rVV10": -4.57, "rev-vdW-DF2": -4.59, "r²SCAN+rVV10 with spin–orbit coupling": -4.57}, "above_the_valence_band_eV": {"HSE06": 1.66, "screened hybrid": 1.91, "r²SCAN+rVV10": 1.31, "rev-vdW-DF2": 1.27, "r²SCAN+rVV10 with spin–orbit coupling": 1.24}, "below_the_conduction_band_eV": {"HSE06": 0.44, "screened hybrid": 0.68, "r²SCAN+rVV10": 0.36, "rev-vdW-DF2": 0.35, "r²SCAN+rVV10 with spin–orbit coupling": 0.35}, "notes_on_the_results": {"caution": ["The defect overlaps its images, so this value depends on the cell's size. In r²SCAN+rVV10 it moves by +0.17 eV from Γ to the zone's boundary. In the screened hybrid, r²SCAN+rVV10, rev-vdW-DF2 and r²SCAN+rVV10 with spin–orbit coupling a carrier spreads over the cell, unlike in HSE06."]}}], "agreement_of_the_methods": "HSE06, r²SCAN+rVV10 and rev-vdW-DF2 agree on the sign of the formation energy from the elements, and span 0.27 eV, or 40% of the largest. HSE06, screened hybrid, r²SCAN+rVV10 and rev-vdW-DF2 agree on its charge at mid-gap. From the vacuum, the 4 functionals' (+1/0) levels span 0.18 eV, or 9% of HSE06's gap.", "states": [{"charge": 1, "method": "HSE06", "net_spin_μB": 0, "structure": "One Na lies 2.14 Å beyond the sheet's outer plane of atoms, in line with a site of Mo along the normal, with 3 S at 2.84 Å and 1 Mo at 3.65 Å.", "Bader_charges_e": ["Na +0.92"], "one_electron_levels_in_the_gap_eV": {"HSE06": [], "r²SCAN+rVV10 with spin–orbit coupling": []}, "charge_correction_eV": 1.01, "nearest_atoms": ["Na 0.00 0.00 3.76", "S 0.00 1.87 1.61", "S 1.62 -0.94 1.61", "S -1.62 -0.94 1.62", "Mo 0.00 0.00 0.10"], "next_states_found": [{"higher_by_eV": {"HSE06": 0.03}, "net_spin_μB": 0, "structure": "One Na lies 2.16 Å beyond the sheet's outer plane of atoms, in a hollow, with 3 S at 2.85 Å."}]}, {"charge": 0, "method": "HSE06", "net_spin_μB": 1, "structure": "One Na lies 2.02 Å beyond the sheet's outer plane of atoms, in line with a site of Mo along the normal, with 3 S at 2.77 Å and 1 Mo at 3.53 Å.", "largest_moments_μB": ["Mo 0.33", "Mo 0.08", "Mo 0.08", "Mo 0.08", "Mo 0.07", "Mo 0.07", "Mo 0.06"], "Bader_charges_e": ["Na +0.90"], "one_electron_levels_in_the_gap_eV": {"HSE06": ["1.81: up, filled, 80% on Mo, 10% on S, 10% on Se"], "r²SCAN+rVV10 with spin–orbit coupling": []}, "nearest_atoms": ["Na 0.00 0.00 3.63", "S 0.00 1.88 1.60", "S 1.63 -0.94 1.60", "S -1.63 -0.94 1.60", "Mo 0.00 0.00 0.11"], "next_states_found": [{"higher_by_eV": {"HSE06": 0.04}, "net_spin_μB": 1, "structure": "One Na lies 2.03 Å beyond the sheet's outer plane of atoms, in a hollow, with 3 S at 2.77 Å."}]}], "lowest_neutral_shapes_of_the_search": [{"method": "r²SCAN+rVV10, roughly, in the small cell", "above_the_lowest_eV": 0.0, "net_spin_μB": 1, "structure": "One Na lies 1.98 Å beyond the sheet's outer plane of atoms, in line with a site of Mo along the normal, with 3 S at 2.73 and 2.75 (×2) Å and 1 Mo at 3.49 Å."}, {"method": "r²SCAN+rVV10, roughly, in the small cell", "above_the_lowest_eV": 0.04, "net_spin_μB": 1, "structure": "One Na lies 1.99 Å beyond the sheet's outer plane of atoms, in a hollow, with 3 S at 2.74 Å."}], "run_times": ["r²SCAN+rVV10 single point in our DFT code (48 atoms): 18 s on 4 vCPUs (AMD EPYC).", "r²SCAN+rVV10 rough relaxations of the search, up to eight in turn, in our DFT code, 16 runs (49 atoms): 48 to 9,491 s each on 4 vCPUs (AMD EPYC 9755).", "relaxations with a learned potential, and not DFT (49 atoms): 6 s on one shared H100.", "r²SCAN+rVV10 single point in our DFT code, 4 runs (108 to 109 atoms): 32 to 166 s each on 16 vCPUs (AMD EPYC, AMD EPYC 9755).", "r²SCAN+rVV10 relaxation in our DFT code, 12 runs (109 atoms): 110 to 1,703 s each on 16 vCPUs (AMD EPYC 9755).", "HSE06 single point in our DFT code (108 atoms): 18 s on one H200.", "HSE06 relaxation in our DFT code, 4 runs (109 atoms): 11 to 29 s each on one H100.", "HSE06 search for a lower electronic state in our DFT code, 4 runs (109 atoms): 43 to 80 s each on one H100.", "r²SCAN+rVV10 search for a lower electronic state in our DFT code, 4 runs (109 atoms): 635 to 1,790 s each on 16 vCPUs (AMD EPYC 9755, Intel Xeon Platinum 8375C).", "screened hybrid single point in our DFT code (108 atoms): 24 s on one H200.", "screened hybrid single point with a search for a lower electronic state in our DFT code, 2 runs (109 atoms): 52 to 135 s each on one H100.", "rev-vdW-DF2 single point in our DFT code (108 atoms): 30 s on 16 vCPUs (AMD EPYC).", "rev-vdW-DF2 relaxation with a search for a lower electronic state in our DFT code, 2 runs (109 atoms): 133 to 343 s each on 16 vCPUs (AMD EPYC 9755).", "r²SCAN+rVV10 spin–orbit single point in our DFT code (108 atoms): 14 s on one H200.", "r²SCAN+rVV10 spin–orbit single point with a search for a lower electronic state in our DFT code, 2 runs (109 atoms): 26 to 74 s each on one H100."]}